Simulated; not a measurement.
{"formula": "Sc2Pd8Si", "space_group": "Immm", "property": "Bader charges", "method": {"name": "r²SCAN, with Bader's analysis of the density", "program": "our DFT code", "known_error": "In our tests on over 100 crystals, our DFT code's and VASP's mean charges of an element differed by 0.01 e in the median, and by about 0.3 e at most, in perchlorates, where our DFT code's match a calculation with all the electrons."}, "notes": ["Sites are numbered by element in the order of the structure's list, and are given only where an element's atoms differ by 0.05 e or more.", "A Bader charge is not an oxidation state: in a salt it's usually smaller, and in an alloy it also counts how the atoms share the space.", "Our own script averages the atoms' charges, and gives any maximum of the density on a bond between two like atoms of a non-metal or metalloid to those atoms.", "Electrons between the atoms, as in an electride, count as an atom's unless the density has a maximum there."], "values": {"mean_charges_e": {"Sc": 1.65, "Pd": -0.55, "Si": 1.11}, "charges_of_unlike_sites_e": {"Pd1": -0.37, "Pd2": -0.54, "Pd3": -0.65}, "mean_basin_volumes_Å3": {"Sc": 9.9, "Pd": 18.0, "Si": 9.7}}, "structure": {"cell": {"a": 4.461, "b": 5.696, "c": 13.652}, "sites": [["Sc", "4i", 0, 0, 0.1888], ["Pd", "4g", 0, 0.2524, 0], ["Pd", "4j", 0.5, 0, 0.3135], ["Pd", "8l", 0, 0.257, 0.3675], ["Si", "2c", 0.5, 0.5, 0]], "relaxed_in": "r²SCAN", "starting_structure": "a calculated one from the Alexandria database"}, "ground_state": {"method": "r²SCAN", "program": "our DFT code", "energy_above_hull_meV_per_atom": 107, "magnetic_order": "none"}, "repeats": [{"of": "Bader's analysis", "report": ["The program critic2 divided VASP's r²SCAN density of our DFT code's structure among the atoms by Bader's method.", "Bader charges, in e, as each element's mean: Sc +1.63, Pd −0.55 and Si +1.15.", "Where an element's atoms differ, their charges by site are: Pd1 −0.37, Pd2 −0.53 and Pd3 −0.65."]}], "run_times": {"this_property": ["Our DFT code, r²SCAN single point with Bader charges (11 atoms, 540 k-points): 53 s on 4 vCPUs (Intel Xeon)."]}}